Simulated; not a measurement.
{"formula": "CaSe", "space_group": "Fm-3m", "property": "the optical frequencies, with the atoms that move in each", "method": {"name": "lattice dynamics at Γ, starting from the crystal as relaxed in PBEsol", "program": "our DFT code", "run_in": "PBEsol", "as_run": ["Our DFT code calculated the vibrations at Γ by perturbation theory in PBEsol, for the relaxed crystal."], "in_general": "The harmonic frequencies at the zone centre of the primitive cell are calculated in the ground state's own method and magnetic order, for a metal or an insulator. They leave out the longitudinal shift, anharmonicity and the rest of the zone, so they can't show that a crystal is stable. Against 15 or more crystals' measurements, r²SCAN's and HSE06's highest frequency was typically 2 or 3% off, more if soft. Our DFT code gives the force constants, or VASP the forces on displaced atoms, from which our own scripts take them. The scripts impose the crystal's symmetry and the acoustic sum rule, and find the modes."}, "notes": ["Our DFT code calculated the vibrations at Γ by perturbation theory in PBEsol, for the relaxed crystal."], "structure": {"cell": {"a": 5.869}, "sites": [["Ca", "4a", 0, 0, 0], ["Se", "4b", 0.5, 0.5, 0.5]], "relaxed_in": "PBEsol", "starting_structure": "a measured one from the Crystallography Open Database"}, "values": {"lowest_optical_vibration_at_Γ_in_cm⁻¹": 182, "highest_vibration_at_Γ_without_the_longitudinal_shift_in_cm⁻¹": 182}, "notes_on_the_results": {"notes": ["Optical vibrations at Γ in cm⁻¹: 182 (×3). Its kinetic energy is 66% Ca and 34% Se. In a polar crystal these are the transverse frequencies.", "Each element's frequency in cm⁻¹, if one of its atoms moved in every primitive cell, all in step, with the other atoms held, as a root mean square over sites and directions: Ca 148 and Se 105. The root mean square of all the frequencies at Γ, with the three acoustic ones as zero, is 128 cm⁻¹."]}, "run_times": {"this_calculation": ["Our DFT code, PBEsol DFPT Γ-point phonons with their ground state (2 atoms, 7×7×7 k-mesh): 3 s on 4 vCPUs (Intel Xeon)."]}}